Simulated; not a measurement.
{"formula": "Zn2(PO4)(OH)", "space_group": "P-1", "property": "band gap under pressure", "method": {"name": "r²SCAN, from cells of slightly less and more volume with the shape and atoms relaxed, at 0 K", "program": "dft", "known_error": "In our tests of r²SCAN on nine mostly stiff crystals without moments, the gap's dE/d ln V was on average 1.0 eV from the measured one and its dE/dP 7 meV per GPa, though a soft crystal's error per GPa can be many times that."}, "notes": ["The remaining notes are on the crystal's structure and ground state.", "The gap in r²SCAN is typically 20 to 30% too narrow, by our tests."], "values": {"gap_slope_with_pressure_meV_per_GPa": 32.6, "gap_slope_with_log_volume_eV": -2.29, "least_direct_gap_slope_with_log_volume_eV": -2.21, "hydrostatic_bulk_modulus_GPa": 70.2}, "structure": {"cell": {"a": 5.539, "b": 5.688, "c": 6.482, "alpha": 77.25, "beta": 77.39, "gamma": 87.05}, "sites": [["Zn", "2i", 0.0276, 0.2371, 0.3101], ["Zn", "2i", 0.3863, 0.7486, 0.0075], ["H", "2i", 0.433, 0.4037, 0.3235], ["P", "2i", 0.1634, 0.2512, 0.7753], ["O", "2i", 0.031, 0.7479, 0.0128], ["O", "2i", 0.0577, 0.1134, 0.6341], ["O", "2i", 0.2246, 0.5098, 0.6499], ["O", "2i", 0.36, 0.3876, 0.2039], ["O", "2i", 0.3997, 0.1208, 0.834]], "relaxed_in": "r²SCAN", "starting_structure": "a measured one from the Crystallography Open Database"}, "ground_state": {"method": "r²SCAN", "program": "dft", "energy_above_hull_meV_per_atom": 0, "band_gap_eV": 4.01, "magnetic_order": "none"}, "notes_on_the_results": {"notes": ["With 2% less and more volume (steps of 0.02 in ln V), and the shape and atoms relaxed, the pressure changes by +1.46 and −1.35 GPa, which is a bulk modulus of 70.2 GPa. Each 1% of volume changes a by 0.33%, b by 0.22% and c by 0.32%, and the angles too.", "The r²SCAN gap changes by +45 meV when squeezed and by −47 meV when stretched, so dE/d ln V is −2.29 eV and dE/dP is 32.6 meV per GPa.", "The least direct gap changes by +43 meV when squeezed and by −45 meV when stretched, so its dE/d ln V is −2.21 eV and its dE/dP is 31.5 meV per GPa."]}, "run_times": {"this_property": ["r²SCAN relaxation in a fixed cell, 11 runs (18 atoms, 216 k-points): from 17 s (2 steps) to 42 s (6 steps) on 16 vCPUs (AMD EPYC), summing to 4.8 min.", "r²SCAN single point with band energies, 3 runs (18 atoms, 48 k-points, bands at 90 k-points): 8 to 10 s each on 16 vCPUs (AMD EPYC), summing to 26 s.", "Together these used 83 vCPU-minutes."]}}